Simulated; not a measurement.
{"formula": "Tm2Ru2O7", "space_group": "Fd-3m", "property": "Mössbauer parameters", "of": {"nucleus": "99Ru"}, "method": {"name": "r²SCAN", "program": "our DFT code", "known_error": "In our tests its isomer shifts missed 11 measured ones by 0.06 mm/s on average, of a range of 1.9."}, "notes": ["The parameters are for atoms at rest. Velocities are for the γ ray of 89.4 keV. The coupling is eQVzz, for the excited level's tabulated quadrupole moment Q of +231 mb (Stone, IAEA, INDC(NDS)-0833, 2021).", "The hyperfine field rests on the calculated magnetic order, leaves out its orbital and dipolar parts, which can be as large, and isn't given as a value. In our tests on two oxides, with parallel spins, it was 0.9 and 2.9 times the measured one.", "The isomer shift is against Ru metal, from the density at the nucleus by a straight line that is fitted to the measured shifts of 11 sites. Four of those are complex ions, which we calculated in salts of our own choice. We haven't compared this nucleus's calculated couplings with measured ones. Any hyperfine field from the 4f moments of Tm is left out.", "The gradients are those of the magnetic state, whose order, uneven filling of the orbitals or slight distortion can give a site a gradient or an asymmetry that the structure's symmetry forbids.", "The gradient at Ru depends on how its open d shell is filled, which spin–orbit coupling, left out here, can change. In our tests on four salts of Fe with nearly degenerate d orbitals, the splittings were mostly 1.6 to 3 times too large.", "The remaining notes are on the crystal's structure and ground state.", "Tm is calculated as trivalent, with its 4f electrons held in the core, so their moment and levels are left out. Its PAW file is pslibrary's, regenerated with an added f projector that was set by agreement with VASP.", "Tm's empty 4f level may really lie below the conduction band, and narrow the gap.", "r²SCAN can choose the wrong magnetic order, or give one to a crystal that really has none."], "caution": "The crystal's structure or ground state is in some doubt; see the notes after the results.", "values": {"sites": {"Ru": {"isomer_shift_mm_per_s": -0.23, "quadrupole_coupling_mm_per_s": -1.14, "Vzz_1e21_V_per_m2": -14.8, "asymmetry": 0.05, "Vzz_axis": "along ⟨111⟩", "contact_hyperfine_field_T": null}}}, "structure": {"origin_choice": 2, "cell": {"a": 10.048}, "sites": [["Tm", "16c", 0, 0, 0], ["Ru", "16d", 0.5, 0.5, 0.5], ["O", "8a", 0.125, 0.125, 0.125], ["O", "48f", 0.4109, 0.125, 0.125]], "relaxed_in": "r²SCAN", "starting_structure": "a calculated one from the Materials Project"}, "ground_state": {"method": "r²SCAN", "program": "our DFT code", "energy_above_hull_meV_per_atom": 0, "magnetic_order_without_4f_moments": "antiferromagnetic", "kind_of_order_is_decided_in_this_method": false}, "notes_on_the_results": {"notes": ["At Ru the calculation gives a contact hyperfine field of size 40.4 T.", "By Löwdin's projections, Ru's d orbitals hold 6.16 electrons, and dxy + dx²−y² − (dxz + dyz)/2 − dz² is −0.71, with z along the axis of Vzz. These counts move charge from anions to cations, so they compare only between sites with like neighbours, and to about 0.03 electron. A positive imbalance makes Vzz more positive, but uneven p orbitals, which aren't counted, often outweigh it.", "The remaining notes are on the crystal's structure and ground state.", "The magnetic order is undecided, since the states that were compared may fill their orbitals differently.", "In its magnetic order, a distortion shifts atoms by up to 0.02 Å, which is averaged out in the structure that is given.", "Without a U, the gap in r²SCAN of a compound with moments on an open d shell can be several times too narrow.", "The ground state leaves out spin–orbit coupling, which is strong on Ru, and can change or remove the moments, and with them the order and any gap."]}, "run_times": {"this_property": ["Our DFT code, r²SCAN single point with electric field gradients (44 atoms, 72 k-points, spin-polarised): 79 s on 16 vCPUs (AMD EPYC).", "Our DFT code, r²SCAN single point (44 atoms, 72 k-points, spin-polarised): 1.7 min on 16 vCPUs (AMD EPYC).", "Together these used 49 vCPU-minutes."]}}